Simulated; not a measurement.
{"formula": "Zr2CuZn", "space_group": "P4/mmm", "property": "plasma frequency and Fermi velocity", "method": {"name": "r²SCAN", "program": "The DFT code and BoltzTraP2 26.3.1", "known_error": "In our tests on 28 metals, its plasma frequencies missed the measured ones by 13% in the median and were mostly too high, most of all in the magnets Fe and FeSn, at 1.7 and 2.6 times the measured."}, "notes": ["BoltzTraP2 interpolated the bands from 256 irreducible k-points. The sums over the Fermi surface are at 300 K, without spin–orbit coupling. The plasma frequency is Drude's, unscreened. All electrons are taken to have one mean free path λ, which isn't calculated. Correlations that make electrons heavier are left out."], "structure": {"cell": {"a": 3.255, "c": 6.715}, "sites": [["Zr", "2g", 0, 0, 0.2448], ["Cu", "1c", 0.5, 0.5, 0], ["Zn", "1d", 0.5, 0.5, 0.5]], "relaxed_in": "r²SCAN", "starting_structure": "a calculated one from the Alexandria database"}, "values": {"plasma_frequency_eV": 3.9, "rms_fermi_velocity_1e5_m_per_s": 3.1, "resistivity_times_mean_free_path_1e-16_ohm_m2": 11.1, "lowest_plasma_frequency_eV": 3.87, "highest_plasma_frequency_eV": 3.95, "resistivity_times_mean_free_path_along_best_axis_1e-16_ohm_m2": 10.5, "resistivity_times_mean_free_path_along_worst_axis_1e-16_ohm_m2": 12.6}, "ground_state": {"method": "r²SCAN", "program": "dft", "energy_above_hull_meV_per_atom": 46, "magnetic_order": "none"}, "notes_on_the_results": {"notes": ["The plasma frequency is 3.87 eV in the ab plane and 3.95 along c, with a root mean square of 3.90. On their own k-mesh, these sums have 1.08 states per eV and atom at the Fermi level.", "The resistivity times λ is 10.5 × 10⁻¹⁶ Ω m² in the ab plane and 12.6 along c, with a harmonic mean of 11.1."]}, "run_times": {"this_property": ["r²SCAN single point with band energies, 3 runs (4 atoms, 576 k-points): from 7 s (bands at 108 k-points) to 12 s (bands at 320 k-points) on 4 vCPUs (AMD EPYC), summing to 31 s.", "BoltzTraP2, band interpolation and Boltzmann transport, 2 runs (4 atoms, 4 bands): 3 s (108 irreducible k-points) and 4 s (256 irreducible k-points) on 4 vCPUs (AMD EPYC).", "Together these used 2.5 vCPU-minutes."]}}